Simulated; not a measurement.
{"formula": "MgCdTe2", "space_group": "Pmc2_1", "property": "point defect", "of": {"defect": "Li on Mg's site"}, "method": {"name": "r²SCAN+rVV10 supercell at one k-point, searched from several starting structures in PBEsol, corrected for its size, and set against HSE06's band edges", "program": "VASP 6.6.1, with our DFT code for the band edges and the permittivity, and pydefect 0.10.1 for the correction", "known_error": "Twenty-four acceptors' levels were 0.26 eV from measured ones on average, and mostly too deep, and localised holes were up to 0.8 eV too deep; formation energies were 0.5 eV off for Schottky and Frenkel pairs, nearly all in halides, and a like calculation of neutral oxygen vacancies was 0.8 eV off."}, "notes": ["Charges from +1 to −1 were calculated, in a supercell of 48 atoms whose images lie 10.9 Å apart. There, at one mean-value k-point, away from Γ, VASP relaxed seven defect structures with PBEsol, and then, with r²SCAN+rVV10, the best at each charge that the defect held. A relaxation stops, often at its first step in the second functional, once it is predicted to gain under 4 meV more in the first or 8 meV in the second, and that gain is counted. One that runs out of steps may have up to 50 meV left. The size correction (after Kumagai and Oba) uses a static permittivity of 8.3 to 8.8 by axis.", "The remaining notes are on the crystal's structure and ground state.", "The gap in r²SCAN+rVV10 is typically 20 to 30% too narrow, by our tests.", "With spin–orbit coupling a gap in r²SCAN+rVV10 is usually too narrow, so it needn't be nearer the real one than the gap without."], "caution": "Some of these results are doubtful; see the notes after them.", "values": {"host_band_gap_eV": 2.42, "stable_charges": [1, 0, -1], "transition_levels": [{"charges": "+1/0", "above_valence_band_eV": null, "below_conduction_band_eV": null}, {"charges": "0/-1", "above_valence_band_eV": 0.24, "below_conduction_band_eV": 2.17}], "formation_energy_with_fermi_level_at_valence_band_top_eV": {"+1": 1.06, "0": 1.14, "-1": 1.39}, "formation_energy_with_fermi_level_in_mid_gap_eV": 0.18, "growth_for_these_energies": {"favours_the_defect": "most", "chemical_potentials_from_elements_at_0_K_eV": {"Li": -1.72, "Mg": -1.97}, "in_equilibrium_with": ["solid CdTe from the Materials Project", "solid Li₂Te from the Materials Project", "solid MgTe₂ from the Materials Project"]}, "unpaired_electrons": {"+1": 0, "0": 1, "-1": 0}}, "structure": {"cell": {"a": 4.588, "b": 7.908, "c": 7.498}, "sites": [["Mg", "2a", 0, 0.1665, 0], ["Cd", "2b", 0.5, 0.3332, 0.4986], ["Te", "2a", 0, 0.1639, 0.6283], ["Te", "2b", 0.5, 0.3293, 0.1211]], "relaxed_in": "r²SCAN+rVV10", "starting_structure": "a calculated one from the Alexandria database"}, "ground_state": {"method": "r²SCAN+rVV10", "program": "our DFT code", "energy_above_hull_meV_per_atom": 4, "magnetic_order": "none"}, "notes_on_the_results": {"notes": ["Aligned by the mean electrostatic potential, HSE06's valence-band top lies 0.25 eV below r²SCAN+rVV10's, and its conduction-band bottom 0.11 eV above r²SCAN+rVV10's, whose gap is 2.06 eV with the supercell's settings. These values leave out spin–orbit coupling, which narrows the ground state's gap by 0.25 eV. Unless it is said below, a deep level stays put while those edges move, so its depth changes by that edge's shift.", "The level (+1/0) isn't settled, since if the localised hole comes out too deep, it comes out too near the valence band. The crossing (+1/−1) doesn't depend on that, and lies 0.16 eV above the valence-band top. At the level (0/−1) the hole is localised on a single Te (one with 2 Cd, 1 Li and 1 Mg neighbours), though it is at the point of spreading. Its energy is taken from the orbital that it empties, in the distorted cell with that orbital filled, since r²SCAN would spread it out, and moves with the valence-band top from r²SCAN to HSE06. In our tests holes that spread this far over their neighbours came out 0.2 to 0.3 eV too deep in a cell of the usual size. So this acceptor may really be shallow.", "At a charge of −1, it has 4 Te at 2.72 Å, where Mg had 4 Te at 2.78 Å. At a charge of +1, it has 4 Te at 2.61 to 2.79 Å, where Mg had 4 Te at 2.78 Å, and lies 0.6 Å off the site, and 2 Te atoms have moved 0.9 Å off their sites. At a charge of 0 the defect has the localised hole. 49% of its orbital is on one Te, with 15% in all on two more Te, up to 4.6 Å away. The first Te's bond to Li, of 2.72 Å, lengthens by 0.25 Å, its bond to Mg, of 2.75 Å, lengthens by 0.15 Å, and its 2 bonds to Cd, of 2.80 Å, lengthen by 0.20 Å.", "These energies put the crystal 4 meV per atom above its competing phases of other formulas, which is within the functional's error, so it is taken as level with them, which narrows the chemical potentials' range or fixes them.", "The following capture's numbers are only for information, and aren't settled, since the carrier is loosely trapped, and in GaN such a one's emission came out 0.8 eV too low. At a charge of 0 the defect can capture an electron from the conduction-band bottom, which frees 2.17 eV. The atoms then move, by 4.0 amu^½ Å in mass-weighted distance, and give 0.48 eV to phonons, so the emission peaks at 1.69 eV. Of that relaxation, 0.08 eV is the correction for the cell's size, mostly for the ions' polarisation beyond it. The motion and its forces are only those within the cell. By the forces that set off that motion, the phonons' mean energy is 23 meV, and so the Huang–Rhys factor is 20. That makes the band 0.25 eV wide at half its height in the cold, and 0.38 eV at 300 K. The two states' parabolas cross 1.5 eV up, which is the classical barrier to capture without light. Any error in HSE06's gap passes into these energies.", "These numbers aren't settled, and are only for information. Counted from the valence-band top, the runs put the level (+1/0) at 0.08 eV.", "With the Fermi level less than 1.03 eV below the conduction-band bottom its energy is below zero, so it would form until it had pushed the Fermi level back.", "The charge 0 is stable by only 0.08 eV, which is within this method's error, so it may not be stable at all. This Li has no valence electron left to give once the defect's charge is −1, so at +1 the further holes are on the host's atoms, some of which may have formed a new bond. Only the nearest neighbours are listed, so longer bonds may be left out. HSE06 often makes so wide a gap too narrow, by a few tenths of an eV or, in the widest, by over 2 eV, so levels may lie further from one edge or both than is given, and one just inside the true gap may be missed. The edges' error also passes into the formation energies of charged states, and of those with a shallow or localised carrier.", "Another form of this crystal is 1 meV per atom lower, so this one may be unstable to a distortion that this supercell can't hold."]}, "run_times": {"this_property": ["Our DFT code, r²SCAN single point, 2 runs (8 atoms): 8 s (45 k-points) and 16 s (144 k-points) on 4 vCPUs (AMD EPYC).", "Our DFT code, r²SCAN single point with band energies, 3 runs (8 atoms): from 9 s (45 k-points, bands at 4 k-points) to 16 s (45 k-points, bands at 48 k-points) on 4 vCPUs (AMD EPYC), summing to 37 s.", "Our DFT code, HSE06 single point with band energies (8 atoms, 45 k-points, bands at 2 k-points): 67 s on 16 vCPUs (AMD EPYC).", "Our DFT code, r²SCAN DFPT Γ-point phonons, permittivity and Born charges with their ground state (8 atoms, 54 k-points, 128-point k-mesh for the density and further k-points of its own for the field's response): 78 s on 16 vCPUs (AMD EPYC).", "pydefect, finite-size charge corrections, 9 runs: 2 to 3 s each on 4 vCPUs (Intel Xeon), summing to 22 s.", "Its runs, timed or not, include those on the perfect crystal, and any on an element, but not those behind its hull of competing phases."]}}